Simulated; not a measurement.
{"formula": "La3Si2", "space_group": "P4/mbm", "property": "Bader charges", "method": {"name": "r²SCAN, with Bader's analysis of the density", "program": "our DFT code", "known_error": "In our tests on over 100 crystals, our DFT code's and VASP's mean charges of an element differed by 0.01 e in the median, and by about 0.3 e at most, in perchlorates, where our DFT code's match a calculation with all the electrons."}, "notes": ["Sites are numbered by element in the order of the structure's list, and are given only where an element's atoms differ by 0.05 e or more.", "A Bader charge is not an oxidation state: in a salt it's usually smaller, and in an alloy it also counts how the atoms share the space.", "Our own script averages the atoms' charges, and gives any maximum of the density on a bond between two like atoms of a non-metal or metalloid to those atoms.", "Electrons between the atoms, as in an electride, count as an atom's unless the density has a maximum there."], "caution": "The crystal's structure or ground state is in some doubt; see the notes after the results.", "values": {"mean_charges_e": {"La": 1.03, "Si": -1.54}, "charges_of_unlike_sites_e": {"La1": 0.79, "La2": 1.14}, "mean_basin_volumes_Å3": {"La": 27.4, "Si": 29.7}}, "structure": {"cell": {"a": 7.954, "c": 4.47}, "sites": [["La", "2a", 0, 0, 0], ["La", "4h", 0.1763, 0.6763, 0.5], ["Si", "4g", 0.3914, 0.8914, 0]], "relaxed_in": "r²SCAN", "starting_structure": "a calculated one from the Materials Project"}, "ground_state": {"method": "r²SCAN", "program": "our DFT code", "energy_above_hull_meV_per_atom": 12, "magnetic_order": "ferromagnetic", "kind_of_order_is_decided_in_this_method": false}, "notes_on_the_results": {"notes": ["The remaining notes are on the crystal's structure and ground state.", "The magnetic order is undecided, since the lowest states are too close to rank with confidence. DFT often gives a metal weak moments that the real one lacks, so this one's may not be real."]}, "run_times": {"this_property": ["Our DFT code, r²SCAN single point with Bader charges (10 atoms, 350 k-points, spin-polarised): 29 s on 16 vCPUs (Intel Xeon)."]}}